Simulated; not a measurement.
{"material": "Al0.75Sc0.25N with Hf on 18.8% of the cation sites and compensating vacancies on 6.25% of the cation sites, stress-free", "series": ["Wurtzites with 9 Hf on cation sites and 3 cation vacancies, in a cell of 48 formula units, stress-free: the host changes", "Al0.75Sc0.25N with 3n Hf on cation sites and n cation vacancies, in a cell of 48 formula units, stress-free: the number n changes", "Al0.75Sc0.25N with 9 X on cation sites and 3 cation vacancies, in a cell of 48 formula units, stress-free: the element X changes"], "method": "Plane-wave PAW DFT in our DFT code, with static nuclei, in a neutral periodic cell of 48 formula units, Al24Sc12Hf9N48. Structures were searched with the learned potential PET-MAD, which also proposed the steps, and relaxed on r²SCAN+rVV10's forces at the k-point (¼, ¼, ¼). Values in r²SCAN, PBEsol and LDA are each relaxed again in that functional, on its own lattice, and HSE06's are single points on the r²SCAN+rVV10 structures. Energies, gaps and charges are taken on four k-points that include Γ, after a search for lower electronic states, which also tries spin in the main method, and in the others if the gap is narrow. A gap is between the last filled and the first empty level there, a defect's included. The smooth cutoff is centred at 570 eV, or 510 eV in HSE06. The cell's size and c/a are free, and it keeps its hexagonal or cubic shape. The cations are in one fixed quasi-random arrangement. Coordinations are Hoppe's effective ones, with their weighted bond lengths. PET-MAD tried each compensating vacancy or guest anion on each site in turn, separately in each stress-free phase. The layered structure is the wurtzite's own cell, relaxed with each column's mean buckling held at zero, so it needn't be a minimum. Rock salt and zinc blende have a quasi-random arrangement of their own. Two cells' levels are lined up by the mean electrostatic potential at their N atoms. There is no vibrational, surface or interface energy.", "known_errors": ["The checks against measurements give mean differences, for r²SCAN+rVV10 unless another method is named. Our marks were set beforehand. A value's is in brackets, and changes between compositions or stresses have to be within 50% of their size, with 80% going the right way.", "The lattice constant a, against AlScN and GaScN films: 0.8% off on 13 values (mark 1%); the changes are 31% off; 9 of 9 go the right way. This met our marks.", "The ratio c/a, against AlScN, AlBN, GaScN and ZnMgO films: 0.9% off on 20 values (mark 1.5%); the changes are 33% off; 12 of 12 go the right way. This met our marks.", "The HSE06 gap, against AlScN, AlBN, AlYN and ZnMgO films: 12% off on 13 values (mark 10%); the changes are 39% off; 7 of 8 go the right way. This missed our marks.", "The dopant's share past which rock salt is lower than wurtzite, against where it first appears in films: 33% off on 4 values (mark 25%). This missed our marks. It's 49% against 35 to 40% in AlScN, 37% against 58% in ZnMgO, and 19% against 30% in AlCrN.", "Other dopants weren't checked, nor the effects of vacancies or strain.", "VASP's r²SCAN+rVV10 differs by 1% on 7 energies (of 339 meV per formula unit on average).", "In undoped crystals, on 33 energies (of 350 meV per formula unit on average), the differences from the RPA are 3% for r²SCAN+rVV10, 5% for r²SCAN, 9% for PBEsol, 6% for LDA and 4% for HSE06.", "A doped cell's stress-free phases are searched twice, the second time harder. So a lower form may remain.", "Another quasi-random arrangement of the dopants changed 36 energies between phases by 5% on average, and 27 meV per formula unit at most."], "energy_over_the_wurtzite_phase_meV_per_formula_unit": {"layered hexagonal (held flat)": {"r²SCAN+rVV10": 21.7, "r²SCAN": 25.4, "HSE06": 21.6, "methods_agree_on_the_sign": "yes among these, but the wurtzite phase isn't kept in PBEsol and LDA"}, "rock salt": {"r²SCAN+rVV10": -8.7, "r²SCAN": 32.4, "HSE06": 11.8, "methods_agree_on_the_sign": "no among these, but the wurtzite phase isn't kept in PBEsol and LDA"}, "zinc blende": {"r²SCAN+rVV10": 154.3, "r²SCAN": 146.7, "HSE06": 158.4, "methods_agree_on_the_sign": "yes among these, but the wurtzite phase isn't kept in PBEsol and LDA"}}, "lowest_of_these": {"r²SCAN+rVV10": "rock salt", "r²SCAN": "wurtzite", "HSE06": "wurtzite"}, "changes": {"from": "AlN with Sc on 25% of the cation sites, stress-free", "the layered hexagonal (held flat) phase's energy over the wurtzite phase's, in meV per formula unit": {"r²SCAN+rVV10": -89.9, "r²SCAN": -96.9, "HSE06": -88.1, "methods_agree_on_the_sign": "yes among these, but the wurtzite phase isn't kept in PBEsol and LDA"}, "the rock salt phase's energy over the wurtzite phase's, in meV per formula unit": {"r²SCAN+rVV10": -166.4, "r²SCAN": -170.0, "HSE06": -148.5, "methods_agree_on_the_sign": "yes among these, but the wurtzite phase isn't kept in PBEsol and LDA"}, "the zinc blende phase's energy over the wurtzite phase's, in meV per formula unit": {"r²SCAN+rVV10": 54.5, "r²SCAN": 47.8, "HSE06": 54.7, "methods_agree_on_the_sign": "yes among these, but the wurtzite phase isn't kept in PBEsol and LDA"}, "the wurtzite phase's gap, in eV": {"r²SCAN+rVV10": -1.64, "r²SCAN": -1.7, "HSE06": -1.73, "methods_agree_on_the_sign": "yes among these, but the wurtzite phase isn't kept in PBEsol and LDA"}, "the wurtzite phase's last filled and first empty levels, in eV": {"HSE06": [1.07, -0.66]}}, "phases": {"wurtzite": {"search": "PET-MAD relaxed 315 starts, of which 133 kept this phase, and r²SCAN+rVV10 refined 4.", "r²SCAN+rVV10": {"a_A": 3.425, "c_A": 4.618, "c_over_a": 1.348, "mean_u": 0.4531, "least_and_most_buckling_of_a_column_A": [-0.11, 0.43], "volume_per_cation_site_A3": 23.46, "by_element": {"Al": {"coordination": 3.9, "bond_A": 1.92, "bader_charge_e": 2.5}, "Hf": {"coordination": 4.6, "bond_A": 2.094, "bader_charge_e": 2.37}, "Sc": {"coordination": 4.4, "bond_A": 2.114, "bader_charge_e": 1.89}, "N": {"coordination": 3.7, "bond_A": 1.988, "bader_charge_e": -2.17}}}, "r²SCAN": {"a_A": 3.426, "c_A": 4.646}, "gap_eV": {"r²SCAN+rVV10": 2.29, "r²SCAN": 2.27, "HSE06": 3.08}, "lowest_sites_found": [{"what": "cation vacancy", "bonded_sites": ["N", "N", "N", "N"], "nearest_dopant_A": 3.0, "nearest_vacancy_A": 5.7}, {"what": "cation vacancy", "bonded_sites": ["N", "N", "N", "N"], "nearest_dopant_A": 3.0, "nearest_vacancy_A": 5.7}, {"what": "cation vacancy", "bonded_sites": ["N", "N", "N", "N"], "nearest_dopant_A": 3.0, "nearest_vacancy_A": 5.7}]}, "layered hexagonal (held flat)": {"r²SCAN+rVV10": {"a_A": 3.485, "c_A": 4.385, "c_over_a": 1.258, "mean_u": 0.5, "least_and_most_buckling_of_a_column_A": [0.0, 0.0], "volume_per_cation_site_A3": 23.06, "by_element": {"Al": {"coordination": 4.2, "bond_A": 1.962, "bader_charge_e": 2.51}, "Hf": {"coordination": 4.7, "bond_A": 2.09, "bader_charge_e": 2.35}, "Sc": {"coordination": 4.7, "bond_A": 2.118, "bader_charge_e": 1.89}, "N": {"coordination": 4.1, "bond_A": 2.024, "bader_charge_e": -2.17}}}, "r²SCAN": {"a_A": 3.49, "c_A": 4.393}, "PBEsol": {"a_A": 3.49, "c_A": 4.364}, "LDA": {"a_A": 3.464, "c_A": 4.325}, "gap_eV": {"r²SCAN+rVV10": 1.92, "r²SCAN": 1.95, "PBEsol": 1.52, "LDA": 1.46, "HSE06": 2.69}, "last_filled_and_first_empty_levels'_shifts_from_the_wurtzite_phase_eV": {"HSE06": [0.31, -0.08]}}, "rock salt": {"search": "PET-MAD relaxed 211 starts, of which 211 kept this phase, and r²SCAN+rVV10 refined 14.", "r²SCAN+rVV10": {"a_A": 4.293, "volume_per_cation_site_A3": 19.78, "by_element": {"Sc": {"coordination": 5.7, "bond_A": 2.182, "bader_charge_e": 1.89}, "Al": {"coordination": 5.6, "bond_A": 2.068, "bader_charge_e": 2.52}, "Hf": {"coordination": 5.7, "bond_A": 2.159, "bader_charge_e": 2.37}, "N": {"coordination": 5.3, "bond_A": 2.115, "bader_charge_e": -2.18}}}, "r²SCAN": {"a_A": 4.3}, "PBEsol": {"a_A": 4.288}, "LDA": {"a_A": 4.253}, "gap_eV": {"r²SCAN+rVV10": 1.14, "r²SCAN": 1.18, "PBEsol": 0.74, "LDA": 0.67, "HSE06": 1.79}, "last_filled_and_first_empty_levels'_shifts_from_the_wurtzite_phase_eV": {"HSE06": [0.11, -1.17]}, "lowest_sites_found": [{"what": "cation vacancy", "bonded_sites": ["N", "N", "N", "N", "N", "N"], "nearest_dopant_A": 3.0, "nearest_vacancy_A": 3.0}, {"what": "cation vacancy", "bonded_sites": ["N", "N", "N", "N", "N", "N"], "nearest_dopant_A": 3.0, "nearest_vacancy_A": 3.0}, {"what": "cation vacancy", "bonded_sites": ["N", "N", "N", "N", "N", "N"], "nearest_dopant_A": 3.0, "nearest_vacancy_A": 7.4}]}, "zinc blende": {"search": "PET-MAD relaxed 211 starts, of which 210 kept this phase, and r²SCAN+rVV10 refined 3.", "r²SCAN+rVV10": {"a_A": 4.599, "volume_per_cation_site_A3": 24.32, "by_element": {"Al": {"coordination": 4.0, "bond_A": 1.908, "bader_charge_e": 2.48}, "Sc": {"coordination": 4.1, "bond_A": 2.109, "bader_charge_e": 1.89}, "Hf": {"coordination": 4.0, "bond_A": 2.047, "bader_charge_e": 2.29}, "N": {"coordination": 3.6, "bond_A": 1.971, "bader_charge_e": -2.14}}}, "r²SCAN": {"a_A": 4.61}, "PBEsol": {"a_A": 4.6}, "LDA": {"a_A": 4.561}, "gap_eV": {"r²SCAN+rVV10": 1.89, "r²SCAN": 1.9, "PBEsol": 1.53, "LDA": 1.52, "HSE06": 2.56}, "last_filled_and_first_empty_levels'_shifts_from_the_wurtzite_phase_eV": {"HSE06": [0.03, -0.49]}, "lowest_sites_found": [{"what": "cation vacancy", "bonded_sites": ["N", "N", "N", "N"], "nearest_dopant_A": 3.3, "nearest_vacancy_A": 5.6}, {"what": "cation vacancy", "bonded_sites": ["N", "N", "N", "N"], "nearest_dopant_A": 3.3, "nearest_vacancy_A": 3.3}, {"what": "cation vacancy", "bonded_sites": ["N", "N", "N", "N"], "nearest_dopant_A": 3.3, "nearest_vacancy_A": 3.3}]}}, "r²SCAN+rVV10_structure_of_the_wurtzite_phase": {"cell_A": [[10.275, 0.0, 0.0], [0.0, 11.864, 0.0], [0.0, 0.0, 9.236]], "fractional_positions": {"Al": "0.9962 0.9966 0.0233; 0.1637 0.2544 0.0356; 0.9971 0.1501 0.2515; 0.9984 0.0010 0.5030; 0.0042 0.1605 0.7700; 0.0065 0.4863 0.0160; 0.1570 0.9218 0.2637; 0.0151 0.4951 0.4387; 0.1598 0.7526 0.5189; 0.9938 0.6713 0.7764; 0.1541 0.9229 0.7544; 0.3369 0.1631 0.2578; 0.5058 0.4102 0.2782; 0.5018 0.2464 0.5016; 0.3357 0.4969 0.0322; 0.5014 0.7537 0.0089; 0.4899 0.9215 0.2532; 0.4916 0.7605 0.5127; 0.4983 0.9178 0.7668; 0.8426 0.2434 0.0175; 0.6618 0.1712 0.2570; 0.8449 0.2414 0.4981; 0.8269 0.7593 0.0279; 0.8445 0.9164 0.7471", "Hf": "0.1592 0.2537 0.4677; 0.1673 0.4196 0.7426; 0.0057 0.6673 0.2274; 0.6709 0.9957 0.4690; 0.6760 0.1592 0.7453; 0.8480 0.4181 0.7144; 0.6681 0.4984 0.9898; 0.8440 0.7570 0.4746; 0.6730 0.6764 0.7299", "Sc": "0.1656 0.7604 0.9845; 0.3240 0.0027 0.0007; 0.4965 0.2552 0.9964; 0.3262 0.9907 0.4951; 0.3232 0.1644 0.7423; 0.5053 0.4208 0.7133; 0.3347 0.6800 0.2417; 0.3305 0.5047 0.4701; 0.3310 0.6716 0.7455; 0.6769 0.9935 0.0186; 0.8289 0.4052 0.2564; 0.6501 0.6574 0.2642", "N": "0.0120 0.0006 0.2203; 0.1667 0.2269 0.2368; 0.9909 0.1552 0.4581; 0.1592 0.4217 0.5011; 0.0008 0.0067 0.7136; 0.1487 0.2452 0.7069; 0.0015 0.1669 0.9773; 0.1727 0.4145 0.9798; 0.9980 0.4963 0.2276; 0.1654 0.7705 0.2079; 0.0181 0.6587 0.4600; 0.1471 0.9081 0.4738; 0.0037 0.5172 0.7513; 0.1466 0.7578 0.7326; 0.9840 0.6630 0.9882; 0.1506 0.9295 0.9576; 0.3274 0.9999 0.2376; 0.5000 0.2488 0.2313; 0.3417 0.1682 0.4769; 0.4922 0.3997 0.4817; 0.3302 0.9869 0.7297; 0.5046 0.2429 0.7230; 0.3179 0.1769 0.9742; 0.4896 0.4252 0.9589; 0.3654 0.5077 0.2354; 0.5018 0.7683 0.2148; 0.3279 0.6908 0.4847; 0.4983 0.9104 0.4645; 0.3335 0.5053 0.7077; 0.5002 0.7643 0.7222; 0.3431 0.6632 0.9827; 0.4996 0.9108 0.9719; 0.6375 0.0158 0.2406; 0.8314 0.2293 0.2240; 0.6713 0.1747 0.4787; 0.8701 0.4006 0.4850; 0.6655 0.9869 0.7244; 0.8506 0.2395 0.7108; 0.6822 0.1698 0.9691; 0.8468 0.4025 0.9819; 0.6568 0.4848 0.2141; 0.8272 0.7399 0.2383; 0.6580 0.6927 0.4917; 0.8436 0.9233 0.5015; 0.6817 0.5054 0.7506; 0.8496 0.7534 0.7148; 0.6678 0.6795 0.9776; 0.8480 0.9085 0.9595"}}, "notes_on_the_results": {"doubts": ["In PBEsol, the wurtzite phase flattened into the non-polar layered structure. It ended with a mean buckling of 0.11 Å, 12 columns flat, and its atoms 0.15 Å rms sideways from their sites.", "In LDA, the wurtzite phase had 1 of its 24 columns turn over. It ended with a mean buckling of 0.1 Å, 12 columns flat, and its atoms 0.15 Å rms sideways from their sites."]}, "run_times": ["one phase's search with PET-MAD, and its r²SCAN+rVV10 relaxations in our DFT code, 6 runs (93 atoms): 443 to 2,431 s each on 8 vCPUs (AMD EPYC).", "one route's r²SCAN+rVV10 relaxations and elastic bands in our DFT code, with starts and steps from PET-MAD (93 atoms): 331 s on 8 vCPUs (AMD EPYC).", "r²SCAN+rVV10 single points in our DFT code, with a search for lower electronic states and Bader charges (93 atoms): 356 s on 16 vCPUs (AMD EPYC).", "the phases, bands and saddle relaxed again in r²SCAN, in our DFT code, with steps from PET-MAD (93 atoms): 271 s on 8 vCPUs (AMD EPYC).", "r²SCAN single points in our DFT code, with a search for lower electronic states (93 atoms): 191 s on 16 vCPUs (AMD EPYC).", "the phases, bands and saddle relaxed again in PBEsol, in our DFT code, with steps from PET-MAD (93 atoms): 250 s on 8 vCPUs (AMD EPYC).", "PBEsol single points in our DFT code, with a search for lower electronic states (93 atoms): 36 s on 16 vCPUs (AMD EPYC).", "the phases, bands and saddle relaxed again in LDA, in our DFT code, with steps from PET-MAD (93 atoms): 258 s on 8 vCPUs (AMD EPYC).", "LDA single points in our DFT code, with a search for lower electronic states (93 atoms): 84 s on 16 vCPUs (AMD EPYC).", "HSE06 single points in our DFT code, with a search for lower electronic states (93 atoms): 51 s on one H200."]}